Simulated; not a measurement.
{"title": "First ligand exchange, on θ-TaN(0001), with a full layer of NH in the places of the next N: MoO₂Cl₂ binds at N–H and loses Cl as HCl", "sort": "first ligand exchange", "process": "Steps of this sort occur in a precursor's half-cycle of atomic layer deposition. These molecules and this surface are one of many combinations that were calculated for comparison, and need not be a working process.", "equation": "N–H* + MoO₂Cl₂ → N–MoO₂Cl* + HCl", "notation": "A star marks what is bound to the surface.", "surface": "θ-TaN(0001), with a full layer of NH in the places of the next N", "molecules": ["MoO₂Cl₂, dichlorodioxomolybdenum", "HCl, hydrogen chloride"], "series": [{"series": "on several surfaces: MoO₂Cl₂ binds at X–H and loses Cl as HCl", "what_changes": "the surface", "here": "θ-TaN(0001), with a full layer of NH in the places of the next N"}], "method": {"slab": "The slab was cut from the bulk crystal, with 7 atomic layers, and Ta outermost on both sides. The lowest 3 are held at the bulk's places. The cell has r²SCAN+rVV10's own lattice constants. θ-TaN has the structure of WC, and isn't the usual hexagonal phase, ε. Barrier films are mostly cubic or amorphous. The full, ordered layer is an idealised ending. For this record DFT relaxed all but the 36 held atoms of the slab's 108 (Ta₄₈N₄₈H₁₂), in a periodic cell of 10.15 by 10.15 Å at 120° (0.89 nm²) that is 27.5 Å high.", "dft": "Plane-wave PAW DFT in our DFT code, with a cutoff of 540 eV (around which the plane waves fade out), a 3×3 mesh of k-points shifted from Γ by 0.5 and 0.5 of a step, Gaussian smearing of 0.2 eV and a dipole correction. Each gas is one molecule in a box, at the same cutoff. Structures were converged on r²SCAN+rVV10's own forces, to 0.03 eV/Å unless a doubt says otherwise, by our optimiser, in which a learned potential only chooses the next point. Each energy is then a single point with a search for lower electronic states, magnetic ones included. The values in rev-vdW-DF2 and RPBE are such single points on r²SCAN+rVV10's structures, and not those methods' own minima or saddles. RPBE has no dispersion term, so can put a state that dispersion binds, as it does a large adsorbed molecule, far too high.", "search": "Paths were searched with the potential PET-MAD (PET-MAD-S 1.6, learned from r²SCAN without spin), with D3(BJ) added. From 8 choices of reacting atoms it relaxed 197 poses with the bonds half made, tried to climb from 32 of them to saddles, and drove the bonds from 20 other starts, and found 11 paths, repeats included. The choices were of these sorts: at an NH bonded to three Ta, with that group's own hydrogen; at an NH bonded to three Ta, with the proton of a neighbour, an NH bonded to three Ta; at an NH bonded to three Ta, with that group's own hydrogen, from a start that also touches an NH bonded to three Ta. A second learned potential made 162 further searches for saddles and relaxed 200 poses of the adsorbed gas. 5 of the lowest paths were then tried in DFT. The record gives one that runs downhill from the gas if there is one, and otherwise the lowest, preferring those without side reactions. Each saddle has a negative curvature in DFT, and was followed down on both sides. A lower path, or another reaction altogether, may exist. Any barrier between the gas and the path's start wasn't searched for in DFT.", "zero_point_terms": "They are harmonic, from the vibrations of 10 atoms at and around the reacting bonds, with all the others held. Each is for r²SCAN+rVV10's own states, and needn't suit a method whose value is between others."}, "known_errors": ["This sort of step missed our check against measurements. Against 4 measured apparent activation energies, of silanes with silica's OH and of water with Al–CH₃, with zero-point terms added, r²SCAN+rVV10 was off by 0.27 eV on average (31% of their mean size), and too low in 2. On the same structures the error was 0.26 eV (30%) in HSE06-D3(BJ), 0.28 eV (33%) in rev-vdW-DF2, 0.48 eV (56%) in RPBE. Of 5 differences over 0.3 eV between those cases, r²SCAN+rVV10 had the right sign in 3, and was off by 0.45 eV (55%) on average. One reference was measured in supercritical CO₂, and one is our slope through two measured rates. No barrier of a metal precursor, or on a nitride, was checked. As a rough test of energies, one molecule's ligand exchanges in r²SCAN+rVV10 released this share of a whole cycle's measured heat, which includes the film's condensation: 72% for Al₂O₃.", "In 97 random steps of this kind, searched with one potential, a second search with twice the tries found a path more than 0.1 eV lower, or one with no barrier, in 16, where barriers averaged 0.9 eV. Three slower ones hadn't ended, and neither search can find a mechanism that wasn't among its routes.", "On our structures, mostly of non-metals, VASP's single points repeated 133 of r²SCAN+rVV10's barriers to 0.008 eV on average (1% of their mean size), and 159 reaction energies to 0.012 eV (1%). A finer k-mesh moved such values by under 0.01 eV on average (under 1%), and by 0.17 eV at most.", "Energies are electronic ones, extrapolated to no smearing, with no zero-point, thermal or entropy terms and no spin–orbit coupling. They hold for this slab and coverage, and the slab's size wasn't varied for this case."], "doubts": ["Some of these results are doubtful; see the notes after them."], "reacting_bonds": {"site_and_mechanism": "at an NH bonded to three Ta, with that group's own hydrogen", "bonds_to_form": ["H86–Cl112", "Mo109–N85"], "bonds_to_break": ["N85–H86"], "bonds_free_to_break_or_stay": ["Mo109–Cl112"]}, "outcome": "One saddle was found on the path.", "values": [{"quantity": "barrier", "definition": "The energy of the saddle less that of the adsorbed complex. The path itself starts 0.41 eV above the latter, and no barrier between those two was calculated.", "eV": {"r²SCAN+rVV10": 1.02, "rev-vdW-DF2": 1.06, "RPBE": 1.81}, "agreement": "The slab's 2 methods with dispersion span 0.04 eV, or 4% of r²SCAN+rVV10's value.", "zero_point_term_to_add_eV": {"r²SCAN+rVV10": -0.14}}, {"quantity": "saddle's energy from the gas"}, {"quantity": "reverse barrier", "definition": "The energy of the saddle less that of the path's end.", "eV": {"r²SCAN+rVV10": 1.66, "rev-vdW-DF2": 1.64, "RPBE": 1.85}, "agreement": "The slab's 2 methods with dispersion span 0.02 eV, or 1% of r²SCAN+rVV10's value.", "zero_point_term_to_add_eV": {"r²SCAN+rVV10": -0.06}}, {"quantity": "adsorption energy", "definition": "The energy of the adsorbed complex less that of the reactants apart. It's negative where the gas binds, before it reacts. Only places near the reacting sites were searched.", "eV": {"r²SCAN+rVV10": -0.98, "rev-vdW-DF2": -0.68, "RPBE": -0.05}, "agreement": "The slab's 2 methods with dispersion agree on the sign, and span 0.30 eV, or 31% of r²SCAN+rVV10's value. RPBE, without dispersion, has the same sign as r²SCAN+rVV10.", "zero_point_term_to_add_eV": {"r²SCAN+rVV10": -0.01}}, {"quantity": "reaction energy", "definition": "The energy of the products apart less that of the reactants apart. It's negative where the step releases energy. The surface after was relaxed from this path's end, and may not be in its lowest form.", "eV": {"r²SCAN+rVV10": -1.09, "rev-vdW-DF2": -0.78, "RPBE": 0.01}, "agreement": "The slab's 2 methods with dispersion agree on the sign, and span 0.31 eV, or 28% of r²SCAN+rVV10's value.", "zero_point_term_to_add_eV": {"r²SCAN+rVV10": -0.12}}, {"quantity": "reaction energy before anything leaves", "definition": "The energy of the path's end less that of the reactants apart.", "eV": {"r²SCAN+rVV10": -1.62, "rev-vdW-DF2": -1.26, "RPBE": -0.09}, "agreement": "The slab's 2 methods with dispersion agree on the sign, and span 0.36 eV, or 22% of r²SCAN+rVV10's value. RPBE, without dispersion, has the same sign as r²SCAN+rVV10.", "zero_point_term_to_add_eV": {"r²SCAN+rVV10": -0.09}}, {"quantity": "desorption energy of what leaves", "definition": "The energy of the products apart less that of the path's end. It includes the surface's relaxation afterwards, and no barrier to it was searched for.", "eV": {"r²SCAN+rVV10": 0.53, "rev-vdW-DF2": 0.47, "RPBE": 0.1}, "agreement": "The slab's 2 methods with dispersion agree on the sign, and span 0.06 eV, or 11% of r²SCAN+rVV10's value. RPBE, without dispersion, has the same sign as r²SCAN+rVV10.", "zero_point_term_to_add_eV": {"r²SCAN+rVV10": -0.03}}], "notes": ["A separate search over sites and conformers found no product of this equation alone that lies more than 0.05 eV below this path's.", "In rev-vdW-DF2 the atoms' moments differ much from r²SCAN+rVV10's in the surface before the step, the saddle, the path's end, the adsorbed complex and the surface after the step.", "In RPBE the atoms' moments differ much from r²SCAN+rVV10's in the surface before the step, the saddle, the path's end, the adsorbed complex and the surface after the step."], "states": {"about": "All of these are r²SCAN+rVV10's, unless a key names another method. An atom's number is its place in the cell, and a bonded neighbour is any atom within about 1.3 times the sum of the covalent radii, which at a saddle can be a mere contact. Energies count from the surface before the step, with any arriving gas far away. An imaginary wavenumber is from DFT's curvature along a direction that the optimiser's model gave, so its size is a lower limit. Stiff vibrations are the harmonic ones above 1300 cm⁻¹, of the atoms around the reacting bonds alone. Atoms' moments are Hirshfeld's. Where a molecule has no bound empty level, its LUMO is a state of its box. The dipole is the whole cell's, and is positive where its positive end is on top.", "in_order": [{"state": "the surface before the step", "is": "a minimum", "lengths_Å": {"N85–H86": 1.01}, "stiff_vibrations_per_cm": [3528], "bonded_neighbours_Å": {"N85": "H86 1.01, Ta74 2.09, Ta77 2.09, Ta73 2.09", "H86": "N85 1.01"}, "bader_charges_e": {"N85": -1.43, "H86": 0.35}, "moments_muB": {"cell": 0.28, "N85": 0.02, "H86": 0.0}, "work_function_eV": 2.92, "cell's_moment_by_method_muB": {"r²SCAN+rVV10": 0.3, "rev-vdW-DF2": 0.0, "RPBE": 0.0}, "dipole_e_Å": 1.13}, {"state": "the arriving gas", "is": "a molecule of MoO₂Cl₂", "lengths_Å": {"Mo109–Cl112": 2.25}, "bonded_neighbours_Å": {"Mo109": "O110 1.68, O111 1.68, Cl113 2.25, Cl112 2.25", "Cl112": "Mo109 2.25"}, "bader_charges_e": {"Mo109": 2.46, "Cl112": -0.48}, "homo_lumo_gap_eV": {"r²SCAN+rVV10": 4.18}}, {"state": "the adsorbed complex", "is": "a minimum off the path, the lowest that was found with the gas whole, which may lie at another site", "energy_eV": -0.98, "lengths_Å": {"Mo109–Cl112": 2.27, "Mo109–H86": 2.82, "O110–H94": 2.15}, "stiff_vibrations_per_cm": [3521], "bonded_neighbours_Å": {"H86": "N85 1.01", "H94": "N93 1.02", "Mo109": "O110 1.70, O111 1.71, Cl112 2.27, Cl113 2.30", "O110": "Mo109 1.70", "Cl112": "Mo109 2.27"}, "bader_charges_e": {"H86": 0.38, "H94": 0.43, "Mo109": 2.33, "O110": -0.87, "Cl112": -0.52, "sum over the atoms from the gas": -0.52}, "moments_muB": {"cell": 0.69, "H86": 0.0, "H94": 0.0, "Mo109": 0.42, "O110": 0.01, "Cl112": 0.06}, "work_function_eV": 4.84, "dipole_e_Å": 0.2}, {"state": "the path's start", "is": "a minimum", "lengths_Å": {"H86–Cl112": 2.3, "Mo109–N85": 2.07, "N85–H86": 1.06, "Mo109–Cl112": 2.6}, "other_bonds_since_the_reactants": "Ta73–H86 formed"}, {"state": "the saddle", "is": "a saddle", "energy_eV": 0.04, "lengths_Å": {"H86–Cl112": 1.55, "Mo109–N85": 1.99, "N85–H86": 1.51, "Mo109–Cl112": 2.79}, "angles_deg": {"N85–H86–Cl112": 156, "Mo109–Cl112–H86": 52, "H86–N85–Mo109": 77, "Cl112–Mo109–N85": 75}, "imaginary_wavenumber_per_cm": 1001, "bonded_neighbours_Å": {"N85": "Mo109 1.99, Ta74 2.23, Ta73 2.23, Ta77 2.25", "H86": "Cl112 1.55", "Mo109": "O111 1.69, O110 1.71, N85 1.99, Cl113 2.33, Cl112 2.79", "Cl112": "H86 1.55, Mo109 2.79"}, "bader_charges_e": {"N85": -1.51, "H86": 0.38, "Mo109": 2.47, "Cl112": -0.53}, "moments_muB": {"cell": 1.02, "N85": 0.0, "H86": 0.0, "Mo109": 0.0, "Cl112": 0.01}, "work_function_eV": 5.22, "dipole_e_Å": 0.01}, {"state": "the path's end", "is": "a minimum", "energy_eV": -1.62, "lengths_Å": {"H86–Cl112": 1.35, "Mo109–N85": 1.86, "N85–H86": 4.18, "Mo109–Cl112": 4.51}, "stiff_vibrations_per_cm": [1993], "bonded_neighbours_Å": {"N85": "Mo109 1.86, Ta73 2.13, Ta74 2.14, Ta77 2.16", "H86": "Cl112 1.35", "Mo109": "O110 1.70, O111 1.74, N85 1.86, Cl113 2.30", "Cl112": "H86 1.35"}, "bader_charges_e": {"N85": -1.48, "H86": 0.44, "Mo109": 2.46, "Cl112": -0.48}, "moments_muB": {"cell": 0.27, "N85": 0.0, "H86": 0.0, "Mo109": 0.0, "Cl112": 0.0}, "work_function_eV": 5.01, "dipole_e_Å": 0.11}, {"state": "the surface after the step", "is": "a minimum", "lengths_Å": {"Mo109–N85": 1.87}, "bonded_neighbours_Å": {"N85": "Mo109 1.87, Ta74 2.13, Ta73 2.13, Ta77 2.15", "Mo109": "O111 1.71, O110 1.71, N85 1.87, Cl113 2.32"}, "bader_charges_e": {"N85": -1.5, "Mo109": 2.45}, "moments_muB": {"cell": 0.41, "N85": 0.0, "Mo109": 0.0}, "work_function_eV": 4.72, "dipole_e_Å": 0.25}, {"state": "the leaving gas", "is": "a molecule of HCl", "lengths_Å": {"H86–Cl112": 1.28}, "stiff_vibrations_per_cm": [2974], "bonded_neighbours_Å": {"H86": "Cl112 1.28", "Cl112": "H86 1.28"}, "bader_charges_e": {"H86": 0.29, "Cl112": -0.29}, "homo_lumo_gap_eV": {"r²SCAN+rVV10": 7.77}}]}, "structures": {"about": "Positions in Å of the reacting groups and the atoms that hold them, with the vacuum along +z. The slab is periodic in its plane, so two bonded atoms may be printed a cell apart. The minima and saddles are r²SCAN+rVV10's.", "the path's start": "Ta73 -2.53 4.39 14.61; Ta74 -2.53 7.32 14.67; Ta77 -0.01 5.86 14.67; N85 -1.67 5.90 16.16; H86 -2.21 5.06 16.53; Mo109 -1.32 6.28 18.17; O110 -0.58 7.82 18.10; O111 -0.06 5.31 18.74; Cl112 -2.81 4.19 18.57; Cl113 -3.00 7.20 19.51", "the saddle": "Ta73 -2.53 4.40 14.66; Ta74 -2.53 7.32 14.68; Ta77 -0.01 5.86 14.69; N85 -1.72 5.85 16.15; H86 -2.34 4.80 17.05; Mo109 -1.23 6.46 17.98; O110 -0.42 7.96 18.08; O111 -0.09 5.39 18.62; Cl112 -2.74 4.15 18.39; Cl113 -3.07 7.25 19.18", "the path's end": "Ta73 -2.53 4.39 14.65; Ta74 -2.53 7.33 14.65; Ta77 0.00 5.86 14.65; N85 -1.71 5.86 15.96; H86 -0.58 3.01 18.80; Mo109 -1.67 5.87 17.82; O110 -0.88 7.29 18.31; O111 -0.77 4.48 18.38; Cl112 -0.47 1.69 19.04; Cl113 -3.74 5.82 18.84"}, "notes_on_the_results": {"doubts": ["The path's start lies 0.41 eV above the adsorbed complex. No path up to it was converged, so a higher saddle may lie there. Or a much easier way may start from that complex.", "The single point of the path's start has a force of 0.16 eV/Å, where the run that made its structure had 0.02.", "The program warned of the electronic state or energy of the path's start (changed order, unconfirmed state).", "The program warned of the electronic state or energy of the saddle (unconfirmed state).", "The single point of the path's end has a force of 0.15 eV/Å, where the run that made its structure had 0.02.", "The program warned of the electronic state or energy of the path's end (changed order, unconfirmed state).", "The single point of the adsorbed complex has a force of 0.10 eV/Å, where the run that made its structure had 0.01.", "The program warned of the electronic state or energy of the adsorbed complex (unconfirmed state).", "The program warned of the electronic state or energy of the surface after the step (unconfirmed state)."]}, "run_times": ["search for the step's paths with the learned potential PET-MAD and D3(BJ) (113 atoms): 3,094 s on 16 vCPUs (Intel Xeon).", "first guesses at the step's saddles with the learned potential PET-MAD and D3(BJ) (113 atoms): 224 s on 16 vCPUs (Intel Xeon).", "searches for saddles and their ends with a learned potential, and not DFT, 3 runs (113 atoms): 28 to 308 s each on one shared H100.", "turning groups about their bonds, with no energies: 2 s on 4 vCPUs (AMD EPYC).", "relaxations with a learned potential, and not DFT, 2 runs (111 to 113 atoms): 16 to 47 s each on one shared H100.", "checks of the proposed structures with the learned potential PET-MAD and D3(BJ), 2 runs (113 atoms): 34 to 983 s each on 8 vCPUs (AMD EPYC).", "r²SCAN+rVV10 relaxation in our DFT code, with the learned potential PET-MAD choosing the steps (108 atoms): 375 s on 16 vCPUs (Intel Xeon).", "r²SCAN+rVV10 single point in our DFT code, with a search for lower electronic states (108 atoms): 6,579 s on 16 vCPUs (AMD EPYC).", "r²SCAN+rVV10 relaxation of a molecule in our DFT code, with the learned potential PET-MAD choosing the steps, 2 runs (2 to 5 atoms): 17 to 31 s each on 8 vCPUs (AMD EPYC, Intel Xeon).", "r²SCAN+rVV10 single point of a molecule in our DFT code, with a search for lower electronic states, 2 runs (2 to 5 atoms): 25 to 44 s each on 8 vCPUs (AMD EPYC, Intel Xeon).", "r²SCAN+rVV10 search for saddles and their ends in our DFT code, with the learned potential PET-MAD choosing the steps (113 atoms): 47,533 s on 32 vCPUs (Intel Xeon).", "r²SCAN+rVV10 single point in our DFT code, with a search for lower electronic states, 12 runs (111 to 113 atoms): 3,723 to 13,986 s each on 32 vCPUs (AMD EPYC, AMD EPYC 9755, Intel Xeon).", "r²SCAN+rVV10 relaxation in our DFT code, with the learned potential PET-MAD choosing the steps, 9 runs (111 to 113 atoms): 3,018 to 18,225 s each on 32 vCPUs (AMD EPYC, Intel Xeon).", "search for the lowest product with the learned potential PET-MAD and D3(BJ) (113 atoms): 271 s on 16 vCPUs (Intel Xeon).", "rev-vdW-DF2 single point of a molecule in our DFT code, with a search for lower electronic states, 2 runs (2 to 5 atoms): 16 to 18 s each on 8 vCPUs (AMD EPYC, AMD EPYC 9755).", "RPBE single point of a molecule in our DFT code, with a search for lower electronic states, 2 runs (2 to 5 atoms): 8 to 9 s each on 8 vCPUs (AMD EPYC, AMD EPYC 9755).", "rev-vdW-DF2 single point in our DFT code, with a search for lower electronic states (108 atoms): 1,191 s on 16 vCPUs (AMD EPYC 9755).", "RPBE single point in our DFT code, with a search for lower electronic states (108 atoms): 1,182 s on 16 vCPUs (AMD EPYC 9755).", "rev-vdW-DF2 single points on 4 structures in our DFT code, with a search for lower electronic states (113 atoms): 1,754 s on 32 vCPUs (AMD EPYC).", "RPBE single points on 4 structures in our DFT code, with a search for lower electronic states (113 atoms): 2,754 s on 32 vCPUs (AMD EPYC).", "r²SCAN+rVV10 force constants by finite differences in our DFT code, 4 runs (111 to 113 atoms): 5,156 to 9,933 s each on 32 vCPUs (AMD EPYC, Intel Xeon).", "r²SCAN+rVV10 force constants by finite differences in our DFT code, 2 runs (2 to 5 atoms): 33 to 70 s each on 8 vCPUs (AMD EPYC, AMD EPYC 9755).", "r²SCAN+rVV10 force constants by finite differences in our DFT code (108 atoms): 2,401 s on 16 vCPUs (Intel Xeon)."]}